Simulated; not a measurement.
{"formula": "LiInPaBr6", "space_group": "P-31c", "property": "band gap", "method": {"name": "HSE06, without phonons or spin–orbit coupling", "program": "dft", "known_error": "We have no test on such magnets, and in our tests on four magnetic dioxides of actinides HSE06 missed the measured gap by 0.3 eV on average."}, "notes": ["The least direct gap is taken within one spin.", "HSE06's band edges were sought on its k-mesh, at points where the ground state's bands lie at or near their edges, and where its own levels pointed to a narrower gap. So a place that symmetry doesn't fix is usually taken from those bands, and is only rough.", "Spin–orbit coupling, which is left out, splits a partly filled f shell, and may change this gap markedly.", "Coordinates of k are in the reciprocal axes of the conventional cell.", "The remaining notes are on the crystal's structure and ground state.", "Few compounds of Pa have been made, so a missing competing phase is likelier than usual.", "A partly filled 5f shell has several states in r²SCAN, and a calculation can end in one that is up to 0.1 eV per atom above the lowest, with another gap and another ranking of the magnetic orders.", "r²SCAN puts the filled 5f levels of protactinium too high and the empty ones too low, so the real gap may be much wider than r²SCAN's, as it was by 1.5 to 2 eV in our tests of three dioxides.", "r²SCAN+rVV10 can choose the wrong magnetic order, or give one to a crystal that really has none."], "caution": "The crystal's structure or ground state is in some doubt; see the notes after the results.", "structure": {"cell": {"a": 7.13, "c": 13.867}, "sites": [["Li", "2c", "1/3", "2/3", 0.25], ["In", "2b", 0, 0, 0], ["Pa", "2d", "2/3", "1/3", 0.25], ["Br", "12i", 0.0064, 0.3705, 0.134]], "relaxed_in": "r²SCAN+rVV10", "starting_structure": "a calculated one from the Alexandria database"}, "values": {"band_gap_eV": 3.07, "gap_type": "indirect", "valence_top_at": "Γ", "conduction_bottom_at": "near k = (0.33, 0.33, 0.33)", "least_direct_gap_eV": 3.19, "least_direct_gap_at": "Γ", "band_gap_with_spin_orbit_eV": null}, "ground_state": {"method": "r²SCAN+rVV10", "program": "dft", "energy_above_hull_meV_per_atom": 24, "band_gap_eV": 1.21, "band_gap_with_spin_orbit_eV": 0.95, "magnetic_order": "ferromagnetic", "kind_of_order_is_decided_in_this_method": false}, "notes_on_the_results": {"notes": ["Both edges belong to the majority spin.", "HSE06 with spin–orbit coupling isn't set up here for magnets. The change that the coupling makes in r²SCAN+rVV10 would leave a gap of 2.81 eV, but what it does to this partly filled shell there needn't hold in HSE06.", "The remaining notes are on the crystal's structure and ground state.", "The ground state's moments on protactinium are the spins alone, without the orbital moments that spin–orbit coupling brings. The real moments on protactinium, and their order, may be quite different, or they may vanish.", "The magnetic order is undecided, since the lowest states are too close to rank with confidence. The spins lie 7.1 Å or more apart and hardly couple, so they would be paramagnetic at all but the lowest temperatures."]}, "run_times": {"this_property": ["HSE06 single point with band energies (18 atoms, 18 k-points, bands at 4 k-points, spin-polarised): 6.2 min on 16 vCPUs (Intel Xeon).", "HSE06 single point with band energies (18 atoms, 18 k-points, bands at 4 k-points, spin-polarised): 3.4 min on 32 vCPUs (Intel Xeon).", "PBEsol+U single point, 2 runs (18 atoms, 2×2×2 k-mesh, spin-polarised): 11 to 15 s each on 4 vCPUs (Intel Xeon).", "PBEsol+U search for the lowest filling of the orbitals (18 atoms, 2×2×2 k-mesh, spin-polarised, light settings): 11 s on 4 vCPUs (Intel Xeon).", "Together these used 3.5 vCPU-hours."]}}